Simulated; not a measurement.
{"formula": "RaThN2", "space_group": "P6_3/mmc", "property": "effective masses", "method": {"name": "r²SCAN without spin–orbit coupling or phonons, as the bare bands' conductivity masses, averaged over each edge's carriers at 300 K", "program": "The DFT code and BoltzTraP2 26.3.1", "known_error": "We have no test on the bands of thorium, whose masses depend strongly on the functional."}, "notes": ["A carrier's mass is the harmonic mean over directions.", "The distance to the next band is the least at one k-point, among the states within 0.1 eV of the edge.", "In reality an actinide's 5f bands are much changed by spin–orbit coupling and by correlation, which are left out, so the figures for any edge that is made of them are only a rough guide.", "The remaining notes are on the crystal's structure and ground state.", "Nearly all the compounds of Ra from which the hull is built are copies of like elements' compounds, so a missing competing phase is likelier than usual."], "caution": "Some of these results are doubtful; see the notes after them.", "structure": {"cell": {"a": 3.79, "c": 13.152}, "sites": [["Ra", "2c", "1/3", "2/3", 0.25], ["Th", "2a", 0, 0, 0], ["N", "4f", "1/3", "2/3", 0.5948]], "relaxed_in": "r²SCAN", "starting_structure": "a calculated one, made by putting other elements into a structure from the Materials Project or the Crystallography Open Database, with its cell estimated from like compounds, by learned potentials and a fit to DFT's volumes"}, "values": {"electron_mass_mₑ": 0.44, "electron_masses_by_direction_mₑ": {"in the ab plane": 0.49, "along c": 0.35}, "electron_density_of_states_mass_mₑ": 0.95, "effective_density_of_conduction_states_at_300_K_per_cm3": 2.3e+19, "conduction_bottom_at": "M", "distance_to_the_next_conduction_band_eV": 0.97, "hole_mass_mₑ": 0.82, "hole_masses_by_direction_mₑ": {"in the ab plane": 0.85, "along c": 0.75}, "hole_density_of_states_mass_mₑ": 1.2, "effective_density_of_valence_states_at_300_K_per_cm3": 3.5e+19, "valence_top_at": "K", "distance_to_the_next_valence_band_eV": 0.44}, "ground_state": {"method": "r²SCAN", "program": "dft", "energy_above_hull_meV_per_atom": 0, "magnetic_order": "none"}, "notes_on_the_results": {"notes": ["With spin–orbit coupling the valence top is at M, so the holes' masses may differ from these.", "The remaining notes are on the crystal's structure and ground state.", "At its size, the gap in r²SCAN is typically 20 to 40% too narrow, by our tests, and can be under half the real one."]}, "run_times": {"this_property": ["r²SCAN single point with band energies, 4 runs (8 atoms, 192 k-points): from 14 s (bands at 21 k-points) to 27 s (bands at 147 k-points) on 4 vCPUs (Intel Xeon), summing to 83 s.", "r²SCAN single point with band energies, 2 runs (8 atoms, 192 k-points, bands at 320 k-points): 12 to 19 s each on 16 vCPUs (Intel Xeon).", "BoltzTraP2, band interpolation and Boltzmann transport (8 atoms, 5 bands, 301 irreducible k-points): 39 s on 4 vCPUs (Intel Xeon).", "Together these used 16 vCPU-minutes."]}}